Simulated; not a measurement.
{"formula": "C22H17P", "space_group": "P2_1", "property": "electric field gradients and quadrupole couplings", "method": {"name": "r²SCAN+rVV10", "program": "dft", "known_error": "In our tests on 74 crystals, 83 quadrupole couplings of various elements lay typically 10% from the measured ones, and within 25% four times in five, though small ones can be far off."}, "notes": ["The gradients are for atoms at rest. Vzz is the tensor's principal value of largest size. A coupling is the size of eQVzz/h, for the isotope's tabulated quadrupole moment Q (Stone, IAEA, INDC(NDS)-0833, 2021). A site's number counts its element's sites in the structure's order.", "Our tests had no ²H. Where water or a CH₃, NH₃ or NH₄ group turns, a measured coupling is an average, and can be far smaller."], "caution": "Some of these results are doubtful; see the notes after them.", "values": {"sites": {"C1": {"Vzz_1e21_V_per_m2": 2.86, "asymmetry": 0.11}, "C2": {"Vzz_1e21_V_per_m2": 2.2, "asymmetry": 0.58}, "C3": {"Vzz_1e21_V_per_m2": 2.67, "asymmetry": 0.23}, "C4": {"Vzz_1e21_V_per_m2": 2.63, "asymmetry": 0.45}, "C5": {"Vzz_1e21_V_per_m2": 2.94, "asymmetry": 0.09}, "C6": {"Vzz_1e21_V_per_m2": 3.17, "asymmetry": 0.03}, "C7": {"Vzz_1e21_V_per_m2": 2.86, "asymmetry": 0.15}, "C8": {"Vzz_1e21_V_per_m2": 2.05, "asymmetry": 0.63}, "C9": {"Vzz_1e21_V_per_m2": 2.88, "asymmetry": 0.18}, "C10": {"Vzz_1e21_V_per_m2": 3.11, "asymmetry": 0.14}, "C11": {"Vzz_1e21_V_per_m2": 2.73, "asymmetry": 0.36}, "C12": {"Vzz_1e21_V_per_m2": 2.76, "asymmetry": 0.14}, "C13": {"Vzz_1e21_V_per_m2": 2.17, "asymmetry": 0.87}, "C14": {"Vzz_1e21_V_per_m2": 3.02, "asymmetry": 0.12}, "C15": {"Vzz_1e21_V_per_m2": 2.59, "asymmetry": 0.25}, "C16": {"Vzz_1e21_V_per_m2": 3.01, "asymmetry": 0.11}, "C17": {"Vzz_1e21_V_per_m2": 3.12, "asymmetry": 0.1}, "C18": {"Vzz_1e21_V_per_m2": 3.0, "asymmetry": 0.14}, "C19": {"Vzz_1e21_V_per_m2": 2.98, "asymmetry": 0.19}, "C20": {"Vzz_1e21_V_per_m2": 2.82, "asymmetry": 0.15}, "C21": {"Vzz_1e21_V_per_m2": 3.13, "asymmetry": 0.07}, "C22": {"Vzz_1e21_V_per_m2": 3.21, "asymmetry": 0.07}, "H1": {"Vzz_1e21_V_per_m2": 2.85, "asymmetry": 0.08, "Vzz_axis": "towards a neighbouring C", "isotope": "2H", "quadrupole_coupling_size_MHz": 0.197, "highest_NQR_line_MHz": 0.151}, "H2": {"Vzz_1e21_V_per_m2": 2.88, "asymmetry": 0.06, "Vzz_axis": "towards a neighbouring C", "isotope": "2H", "quadrupole_coupling_size_MHz": 0.199, "highest_NQR_line_MHz": 0.152}, "H3": {"Vzz_1e21_V_per_m2": 2.84, "asymmetry": 0.06, "Vzz_axis": "towards a neighbouring C", "isotope": "2H", "quadrupole_coupling_size_MHz": 0.196, "highest_NQR_line_MHz": 0.15}, "H4": {"Vzz_1e21_V_per_m2": 2.86, "asymmetry": 0.05, "Vzz_axis": "towards a neighbouring C", "isotope": "2H", "quadrupole_coupling_size_MHz": 0.198, "highest_NQR_line_MHz": 0.151}, "H5": {"Vzz_1e21_V_per_m2": 2.88, "asymmetry": 0.07, "Vzz_axis": "towards a neighbouring C", "isotope": "2H", "quadrupole_coupling_size_MHz": 0.199, "highest_NQR_line_MHz": 0.153}, "H6": {"Vzz_1e21_V_per_m2": 2.87, "asymmetry": 0.07, "Vzz_axis": "towards a neighbouring C", "isotope": "2H", "quadrupole_coupling_size_MHz": 0.199, "highest_NQR_line_MHz": 0.152}, "H7": {"Vzz_1e21_V_per_m2": 2.93, "asymmetry": 0.06, "Vzz_axis": "towards a neighbouring C", "isotope": "2H", "quadrupole_coupling_size_MHz": 0.202, "highest_NQR_line_MHz": 0.155}, "H8": {"Vzz_1e21_V_per_m2": 2.86, "asymmetry": 0.07, "Vzz_axis": "towards a neighbouring C", "isotope": "2H", "quadrupole_coupling_size_MHz": 0.198, "highest_NQR_line_MHz": 0.152}, "H9": {"Vzz_1e21_V_per_m2": 2.89, "asymmetry": 0.06, "Vzz_axis": "towards a neighbouring C", "isotope": "2H", "quadrupole_coupling_size_MHz": 0.199, "highest_NQR_line_MHz": 0.152}, "H10": {"Vzz_1e21_V_per_m2": 2.82, "asymmetry": 0.06, "Vzz_axis": "towards a neighbouring C", "isotope": "2H", "quadrupole_coupling_size_MHz": 0.195, "highest_NQR_line_MHz": 0.149}, "H11": {"Vzz_1e21_V_per_m2": 2.86, "asymmetry": 0.08, "Vzz_axis": "towards a neighbouring C", "isotope": "2H", "quadrupole_coupling_size_MHz": 0.198, "highest_NQR_line_MHz": 0.152}, "H12": {"Vzz_1e21_V_per_m2": 2.83, "asymmetry": 0.06, "Vzz_axis": "towards a neighbouring C", "isotope": "2H", "quadrupole_coupling_size_MHz": 0.196, "highest_NQR_line_MHz": 0.149}, "H13": {"Vzz_1e21_V_per_m2": 2.86, "asymmetry": 0.06, "Vzz_axis": "towards a neighbouring C", "isotope": "2H", "quadrupole_coupling_size_MHz": 0.197, "highest_NQR_line_MHz": 0.151}, "H14": {"Vzz_1e21_V_per_m2": 2.91, "asymmetry": 0.06, "Vzz_axis": "towards a neighbouring C", "isotope": "2H", "quadrupole_coupling_size_MHz": 0.201, "highest_NQR_line_MHz": 0.154}, "H15": {"Vzz_1e21_V_per_m2": 2.92, "asymmetry": 0.07, "Vzz_axis": "towards a neighbouring C", "isotope": "2H", "quadrupole_coupling_size_MHz": 0.202, "highest_NQR_line_MHz": 0.155}, "H16": {"Vzz_1e21_V_per_m2": 2.84, "asymmetry": 0.06, "Vzz_axis": "towards a neighbouring C", "isotope": "2H", "quadrupole_coupling_size_MHz": 0.196, "highest_NQR_line_MHz": 0.15}, "H17": {"Vzz_1e21_V_per_m2": 2.85, "asymmetry": 0.05, "Vzz_axis": "towards a neighbouring C", "isotope": "2H", "quadrupole_coupling_size_MHz": 0.197, "highest_NQR_line_MHz": 0.15}, "P": {"Vzz_1e21_V_per_m2": -11.4, "asymmetry": 0.06}}}, "structure": {"cell": {"a": 12.01, "b": 5.655, "c": 12.446, "beta": 115.45}, "sites": [["C", "2a", 0.0178, 0, 0.3648], ["C", "2a", 0.027, 0.1976, 0.3054], ["C", "2a", 0.0319, 0.9568, 0.8734], ["C", "2a", 0.0457, 0.7462, 0.8207], ["C", "2a", 0.0971, 0.9951, 0.489], ["C", "2a", 0.1014, 0.9992, 0.9941], ["C", "2a", 0.1329, 0.5809, 0.8933], ["C", "2a", 0.1724, 0.1877, 0.5325], ["C", "2a", 0.1871, 0.833, 0.0644], ["C", "2a", 0.2028, 0.6242, 0.0132], ["C", "2a", 0.2525, 0.2322, 0.6572], ["C", "2a", 0.2607, 0.0686, 0.7456], ["C", "2a", 0.2626, 0.4316, 0.378], ["C", "2a", 0.292, 0.2524, 0.3173], ["C", "2a", 0.321, 0.442, 0.6943], ["C", "2a", 0.335, 0.6359, 0.4113], ["C", "2a", 0.3331, 0.1136, 0.865], ["C", "2a", 0.3921, 0.2771, 0.2903], ["C", "2a", 0.3944, 0.4854, 0.8139], ["C", "2a", 0.401, 0.3223, 0.9001], ["C", "2a", 0.4365, 0.6587, 0.3855], ["C", "2a", 0.4645, 0.4802, 0.3242], ["H", "2a", 0.0342, 0.589, 0.1804], ["H", "2a", 0.0467, 0.3573, 0.6766], ["H", "2a", 0.088, 0.1625, 0.0327], ["H", "2a", 0.0934, 0.849, 0.5438], ["H", "2a", 0.1464, 0.4166, 0.8559], ["H", "2a", 0.2083, 0.9057, 0.721], ["H", "2a", 0.2416, 0.8631, 0.1587], ["H", "2a", 0.2357, 0.0942, 0.2915], ["H", "2a", 0.2694, 0.4939, 0.0676], ["H", "2a", 0.3121, 0.7779, 0.457], ["H", "2a", 0.3152, 0.5737, 0.6287], ["H", "2a", 0.3342, 0.9866, 0.9309], ["H", "2a", 0.4136, 0.1367, 0.2428], ["H", "2a", 0.4447, 0.6507, 0.8401], ["H", "2a", 0.4559, 0.361, 0.9933], ["H", "2a", 0.4575, 1.0004, 0.6973], ["H", "2a", 0.493, 0.8167, 0.413], ["P", "2a", 0.1304, 0.4029, 0.4133]], "relaxed_in": "r²SCAN+rVV10", "starting_structure": "a measured one from the Crystallography Open Database"}, "ground_state": {"method": "r²SCAN+rVV10", "program": "dft", "energy_above_hull_meV_per_atom": 175, "magnetic_order": "none"}, "notes_on_the_results": {"notes": ["Where the asymmetry is near 1, Vzz's sign and axis say little.", "The remaining notes are on the crystal's structure and ground state.", "In our tests on crystals of molecules, so narrow a gap in r²SCAN+rVV10 was typically 25 to 40% narrower than HSE06's, which may itself be too narrow."]}, "run_times": {"this_property": ["r²SCAN+rVV10 single point with electric field gradients (80 atoms, 63 k-points): 55 s on 16 vCPUs (Intel Xeon)."]}}